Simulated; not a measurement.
{"formula": "CsKGeTeS2", "space_group": "C2/m", "property": "electric field gradients and quadrupole couplings", "method": {"name": "r²SCAN+rVV10", "program": "dft", "known_error": "In our tests on 74 crystals, 83 quadrupole couplings of various elements lay typically 10% from the measured ones, and within 25% four times in five, though small ones can be far off."}, "notes": ["The gradients are for atoms at rest. Vzz is the tensor's principal value of largest size. A coupling is the size of eQVzz/h, for the isotope's tabulated quadrupole moment Q (Stone, IAEA, INDC(NDS)-0833, 2021). A site's number counts its element's sites in the structure's order.", "Spin–orbit coupling is left out, which can move the gradients at and beside Te. In our tests it moved some heavy elements' by next to nothing, and Bi's in Bi₂Se₃ by over half.", "The remaining notes are on the crystal's structure and ground state.", "The gap in r²SCAN+rVV10 is typically 20 to 30% too narrow, by our tests."], "caution": "Some of these results are doubtful; see the notes after them.", "values": {"sites": {"Cs": {"Vzz_1e21_V_per_m2": 3.32, "asymmetry": 0.46, "isotope": "133Cs", "quadrupole_coupling_size_MHz": 0.275, "highest_NQR_line_MHz": 0.058}, "K": {"Vzz_1e21_V_per_m2": 1.12, "asymmetry": 0.62, "Vzz_axis": "at 67° to its shortest bond (to S)", "isotope": "39K", "quadrupole_coupling_size_MHz": 1.64, "highest_NQR_line_MHz": 0.871}, "Ge": {"Vzz_1e21_V_per_m2": -8.28, "asymmetry": 0.86, "isotope": "73Ge", "quadrupole_coupling_size_MHz": 39.2, "highest_NQR_line_MHz": 6.13}, "Te": {"Vzz_1e21_V_per_m2": 66.7, "asymmetry": 0.08}, "S1": {"Vzz_1e21_V_per_m2": -14.4, "asymmetry": 0.59, "isotope": "33S", "quadrupole_coupling_size_MHz": 24.2, "highest_NQR_line_MHz": 12.8}, "S2": {"Vzz_1e21_V_per_m2": 16.4, "asymmetry": 0.12, "isotope": "33S", "quadrupole_coupling_size_MHz": 27.5, "highest_NQR_line_MHz": 13.8}}}, "structure": {"cell": {"a": 13.898, "b": 7.081, "c": 10.342, "beta": 127.25}, "sites": [["Cs", "4i", 0.2282, 0, 0.8546], ["K", "4i", 0.4258, 0, 0.6261], ["Ge", "4i", 0.1203, 0, 0.1821], ["Te", "4i", 0.1104, 0, 0.4174], ["S", "4g", 0, 0.2365, 0], ["S", "4i", 0.2986, 0, 0.2412]], "relaxed_in": "r²SCAN+rVV10", "starting_structure": "a calculated one from the Open Quantum Materials Database"}, "ground_state": {"method": "r²SCAN+rVV10", "program": "dft", "energy_above_hull_meV_per_atom": 13, "magnetic_order": "none"}, "notes_on_the_results": {"notes": ["Where the asymmetry is near 1, Vzz's sign and axis say little."]}, "run_times": {"this_property": ["r²SCAN+rVV10 single point with electric field gradients (12 atoms, 108 k-points): 17 s on 16 vCPUs (Intel Xeon)."]}}